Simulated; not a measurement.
{"formula": "MnPd5Pt6", "space_group": "Immm", "property": "Bader charges", "method": {"name": "r²SCAN, with Bader's analysis of the density", "program": "our DFT code", "known_error": "In our tests on over 100 crystals, our DFT code's and VASP's mean charges of an element differed by 0.01 e in the median, and by about 0.3 e at most, in perchlorates, where our DFT code's match a calculation with all the electrons."}, "notes": ["Sites are numbered by element in the order of the structure's list, and are given only where an element's atoms differ by 0.05 e or more.", "A Bader charge is not an oxidation state: in a salt it's usually smaller, and in an alloy it also counts how the atoms share the space.", "Our own script averages the atoms' charges, and gives any maximum of the density on a bond between two like atoms of a non-metal or metalloid to those atoms.", "Electrons between the atoms, as in an electride, count as an atom's unless the density has a maximum there.", "The values leave out spin–orbit coupling.", "The remaining notes are on the crystal's structure and ground state.", "r²SCAN can give a metal moments that are too large, or that the real one lacks, and can choose the wrong order."], "structure": {"cell": {"a": 3.898, "b": 7.896, "c": 11.718}, "sites": [["Mn", "2a", 0, 0, 0], ["Pd", "2d", 0.5, 0, 0.5], ["Pd", "4i", 0, 0, 0.335], ["Pd", "4j", 0.5, 0, 0.1638], ["Pt", "4h", 0, 0.2539, 0.5], ["Pt", "8l", 0, 0.248, 0.1659]], "relaxed_in": "r²SCAN", "starting_structure": "a calculated one from the Alexandria database"}, "values": {"mean_charges_e": {"Mn": 1.1, "Pd": 0.08, "Pt": -0.25}, "charges_of_unlike_sites_e": {"Pd1": 0.12, "Pd2": 0.12, "Pd3": 0.02, "Pt1": -0.28, "Pt2": -0.23}, "mean_basin_volumes_Å3": {"Mn": 9.7, "Pd": 14.1, "Pt": 16.7}}, "ground_state": {"method": "r²SCAN", "program": "our DFT code", "energy_above_hull_meV_per_atom": 16, "magnetic_order": "antiferromagnetic"}, "run_times": {"this_property": ["Our DFT code, r²SCAN single point with Bader charges (24 atoms, 270 k-points, spin-polarised): 85 s on 16 vCPUs (AMD EPYC)."]}}